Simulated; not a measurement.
{"formula": "Na2Cd3Cl8", "space_group": "C2/m", "property": "spin–orbit splittings at the band edges", "method": {"name": "r²SCAN with spin–orbit coupling", "program": "dft", "known_error": "In our tests on 11 semiconductors with no atom heavier than tellurium, r²SCAN's split-off energies were typically 5% under the measured ones (in Carrier and Wei, arXiv:cond-mat/0403409), while its gaps are usually too narrow, and its spin splittings have had only one test against measurement (Sakano et al., arXiv:1205.3005)."}, "notes": ["The bands, and so the gap, were made self-consistent with spin–orbit coupling, with no atom moved.", "The crystal has an inversion, which with time reversal keeps every level twofold, so no band's spins are split.", "Coordinates of k are in the reciprocal axes of the conventional cell.", "The remaining notes are on the crystal's structure and ground state.", "The gap of a halide in r²SCAN+rVV10 is typically 25 to 35% too narrow, by our tests."], "values": {"r²SCAN_gap_without_the_coupling_eV": 4.33, "r²SCAN_gap_with_the_coupling_eV": 4.33, "valence_top_at": "zone-boundary point k = (1, 0, 0)", "conduction_bottom_at": "Γ", "valence_spin_splitting_meV": 0, "valence_spin_splitting_coefficient_α_eV_Å": 0, "conduction_spin_splitting_meV": 0, "conduction_spin_splitting_coefficient_α_eV_Å": 0}, "structure": {"cell": {"a": 13.841, "b": 7.641, "c": 6.558, "beta": 108.04}, "sites": [["Na", "4i", 0.2657, 0, 0.8472], ["Cd", "2a", 0, 0, 0], ["Cd", "4h", 0, 0.2612, 0.5], ["Cl", "4i", 0.1111, 0, 0.4117], ["Cl", "4i", 0.384, 0, 0.5758], ["Cl", "8j", 0.1149, 0.2352, 0.902]], "relaxed_in": "r²SCAN+rVV10", "starting_structure": "a calculated one from the Alexandria database"}, "ground_state": {"method": "r²SCAN+rVV10", "program": "dft", "energy_above_hull_meV_per_atom": 16, "magnetic_order": "none"}, "notes_on_the_results": {"notes": ["Without the coupling, neither edge is a threefold level that lies clear of the other bands, so no split-off energy is given."]}, "run_times": {"this_property": ["r²SCAN single point (13 atoms, 32 k-points): 6 s on 4 vCPUs (AMD EPYC).", "r²SCAN single point (13 atoms, 135 k-points): 6 s on 16 vCPUs (AMD EPYC).", "r²SCAN single point with band energies (13 atoms, 32 k-points, bands at 92 k-points): 15 s on 16 vCPUs (Intel Xeon).", "r²SCAN single point with band energies, 2 runs (13 atoms, 32 k-points): 8 s (bands at 17 k-points) and 18 s (bands at 20 k-points) on 4 vCPUs.", "r²SCAN+SOC single point with band energies (13 atoms, 32 k-points, with a search for the band edges over many further k-points): 27 s on 16 vCPUs (AMD EPYC).", "Together these used 15 vCPU-minutes."]}}